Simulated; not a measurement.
{"what": "Modifying a surface, as before an etch: O replaced by 2 Br, on bare rutile SnO₂(110)", "coverage": "6 exchanges in the cell, which is 4.7 per nm², or 1 for each (1×1) cell of the unreconstructed face", "series": "The coverage changes, through 1, 2, 3, 4, 6 and 9 in the cell.", "method": "Plane-wave PAW DFT in our DFT code, with a smooth cutoff centred on 570 eV, a Γ-centred 2×2 mesh, a dipole correction, and Gaussian smearing of 0.02 eV, extrapolated to zero. Slabs and gases were relaxed in r²SCAN+rVV10. RPBE, rev-vdW-DF2 and HSE06 are single points on the r²SCAN+rVV10 structures and lattice, and of those only rev-vdW-DF2 has dispersion. The cell keeps the untreated lattice, so a modified layer can be strained. Energies have no zero-point, thermal or spin–orbit terms, and none is a barrier. Each slab's energy had a search for lower electronic states, spin-polarised ones included (a lighter one in HSE06). Each gas is the lowest of a few shapes, in each functional's own lowest spin, which needn't be the measured ground state.", "starting_surface": "Sn₄₈O₉₆, over 128.8 Å². The slab was cut from the bulk crystal, with 4 trilayers, of which the lowest 2 are held. Its back is bare and relaxed. Binding on this face changes with the number of layers. On the bare slab, split water is bound about 0.1 eV (6%) more weakly than with five or six.", "search": "Basin hopping with short anneals, on the learned potentials PET-MAD-XS and PET-MAD-S (1.6), which have no spin, tried 26,518 structures, with the added atoms on the surface, in its bonds and beneath it. The lowest structures from other starting surfaces, at a lower coverage (repeated at other sites) and with other added elements were also tried here, first on a learned potential. The surface's own atoms could move, but none was added or lost beyond the exchange, which fixes only the net composition. A structure didn't count if a molecule had come off, if two like added atoms had bonded, if one lay among the held atoms, or if it stood over 6 Å above the starting top. DFT calculated 16 of them and relaxed 3, with PET-MAD-S choosing the optimiser's steps. The lowest in this cell needn't be the real surface's form, nor one that it can reach.", "known_errors": "This surface's values haven't been checked against measurements. On elemental metals, r²SCAN+rVV10 overbound 14 measured adatoms by a mean 12% of their bonds (0.41 eV), and RPBE erred by 5%. Against nine measured enthalpies of reactions among main-group gases, the bare electronic energies were off by a mean 2% (0.16 eV) in r²SCAN+rVV10, 8% in RPBE, 5% in rev-vdW-DF2 and 2% in HSE06. Against four of tungsten's fluorides, which also lack spin–orbit coupling, r²SCAN+rVV10 overbound by a mean 7% (0.9 eV). Removal energies haven't been checked against measurements, and aren't etch rates. They can jump by several eV between coverages, with how well the hole heals. Of about 1,600 whose remaining atoms another calculation also reached, a fifth were over 10% lower with the rest in its lowest known form. RPBE's removal energies can be far below the others'. In one test each on Si, TiN and HfO₂, relaxing the slabs in RPBE at its own volume raised them by 1, 5 and 19% (up to 0.65 eV), which closed under a fifth of that difference. A second search, twice as hard and from another seed, ended over 0.05 eV a cell above or below the first in 3 of 78 plain overlayers, and in 33 of 76 rebuilt layers. Those 33 differed by a median 3% of the mean reaction energy (0.04 eV), and four by over 10%. On the same structures and one k-point, VASP differed from our DFT code by a mean 0.7% in both 173 reaction energies (0.01 eV) and 100 removal energies (0.03 eV).", "doubts": ["Some of these results are doubtful; see the notes after them."], "lowest_structure_in_r²SCAN+rVV10": "The added atoms lie on the surface, and break none of its back bonds.", "reaction_energies_eV (negative is downhill)": [{"reaction": "O(surface) + 2 HBr(g) → 2 Br(surface) + H₂O(g)", "mean_from_the_starting_surface": {"r²SCAN+rVV10": -1.59, "RPBE": -0.44, "rev-vdW-DF2": -1.37, "HSE06": -1.16}, "methods_on_its_sign": "they agree", "mean_from_4_to_6_in_the_cell": {"r²SCAN+rVV10": -0.34, "RPBE": 0.93, "rev-vdW-DF2": -0.28, "HSE06": 0.16}}, {"reaction": "O(surface) + Br₂(g) → 2 Br(surface) + 1/2 O₂(g)", "mean_from_the_starting_surface": {"r²SCAN+rVV10": -0.15, "RPBE": 0.97, "rev-vdW-DF2": 0.17, "HSE06": 0.37}, "methods_on_its_sign": "they disagree"}], "taking_off_an_atom": {"about": "The energy to take one atom of the surface into the gas, alone or with ligands from within 5 Å. PET-MAD-S ranked up to 12 unlike atoms that have enough within that reach, mostly with only their own and the nearest others, and DFT relaxed what the easiest of those left behind. That had no further search, so each value is an upper bound on its reaction's energy in this cell. A lone atom was taken from a modified site. Bonds and moves are net changes, since a like atom can drop into the hole. Only these products were tried.", "from_this_surface": [{"leaves_as": "SnBr₄(g)", "its_unpaired_electrons_in_r²SCAN+rVV10": 0, "energy_eV": {"r²SCAN+rVV10": 2.38, "RPBE": -2.3, "rev-vdW-DF2": 1.49, "HSE06": 0.26}, "methods_on_the_sign": "they disagree, though the two with dispersion agree", "bonds_cut": {"Sn–Br": 4, "Sn–O": 4}, "its_ligands": "It had 2 of its 4 ligands, and took 2 from other atoms.", "atoms_tried": 2, "largest_move_of_the_rest_Å": 0.45}]}, "the_modified_layer": {"about": "All in r²SCAN+rVV10, as means over each group. For the surface's own atoms, two numbers are the values before and after the modification. Bonds are judged by distance. A back bond joins two of the starting surface's atoms, other than H and terminal groups, and counts as broken once it's 25% longer or another atom has gone into it. ICOHP (more negative for a stronger covalent bond, and not a bond energy) and the bond order ICOBI come from our DFT code's own, still provisional projection, and compare only between bonds of the same elements. Bader's charges are left out where their basins are in doubt. Löwdin's depend on the projection, and show only trends.", "added_atoms": [{"atoms": "6 Br, bonded to 2 Sn", "height_over_those_Å": 2.05, "Bader_charge_e": -0.46, "Löwdin_charge_e": -0.08, "Br–Sn": {"length_Å": 2.596, "ICOHP_eV": -3.63, "ICOBI": 0.5}}, {"atoms": "6 Br, bonded to 1 Sn", "height_over_those_Å": 2.53, "Bader_charge_e": -0.48, "Löwdin_charge_e": -0.26, "Br–Sn": {"length_Å": 2.535, "ICOHP_eV": -4.8, "ICOBI": 0.71}}], "lowest_and_highest_added_atom_over_the_starting_top_Å": [0.64, 1.14], "mean_distance_to_the_nearest_like_added_atom_Å": {"Br": 3.2}, "the_surface's_atoms": [{"atoms": "6 Sn, bonded to 1 Br of the added atoms", "rise_Å": 0.17, "Bader_charge_e": [2.53, 2.46], "change_of_Löwdin_charge_e": -0.2, "back_bonds_an_atom": {"before": 5.0, "kept": 5.0}, "kept_back_bonds": {"to": "O", "length_Å": [2.035, 2.078], "ICOHP_eV": [-5.0, -4.42], "ICOBI": [0.572, 0.467]}}, {"atoms": "6 Sn, bonded to 2 Br of the added atoms", "rise_Å": -0.24, "Bader_charge_e": [2.57, 2.42], "change_of_Löwdin_charge_e": -0.22, "back_bonds_an_atom": {"before": 6.0, "kept": 4.0, "lost_in_the_exchange": 2.0}, "kept_back_bonds": {"to": "O", "length_Å": [2.136, 2.022], "ICOHP_eV": [-3.87, -4.94], "ICOBI": [0.403, 0.52]}}], "broken_back_bonds_in_the_cell": 0, "the_cell's_net_and_summed_absolute_moments_μB": {"after": [0.5, 0.5], "note": "No whole number of unpaired electrons gives that net moment for this count of electrons. It comes from partly filled bands on a coarse mesh, and needn't be real."}}, "levels_eV": {"about": "The edges are the highest filled and lowest empty levels on the mesh, from the vacuum over the top face. The whole slab's are often states of its untreated back, so the upper half's take only levels with a third or more of their weight above about the starting slab's middle, and can jump by 1 eV or more as a level crosses that share. They are a thin slab's, which may be surface states, and aren't the bulk's ionisation energy or electron affinity.", "edges": {"r²SCAN+rVV10": {"before": {"whole_slab": [-7.85, -6.41], "upper_half": [-7.85, -6.41]}, "after": "little or no gap, with the Fermi level at -5.15"}, "HSE06": {"before": {"whole_slab": [-8.66, -6.23], "upper_half": [-8.66, -6.23]}, "after": "little or no gap, with the Fermi level at -5.37"}}, "rise_of_the_vacuum_level_over_the_held_atoms'_potential": {"r²SCAN+rVV10": -0.69, "RPBE": -0.76, "rev-vdW-DF2": -1.0, "HSE06": -0.77}}, "other_structures": {"others_that_r²SCAN+rVV10_relaxed_to_within_0.01_to_0.2_eV_a_cell": 0, "some_with_other_sites_or_bonds (which needn't be the next lowest)": [{"r²SCAN+rVV10_energy_above_this_one_eV_a_cell": 0.77, "added_atoms": "8 Br bonded to 2 Sn; 4 Br bonded to 1 Sn. Broken bonds of the surface's own: 3."}]}, "structure": {"about": "Relaxed in r²SCAN+rVV10, in Cartesian Å, and without its 102 deepest atoms.", "cell": [[11.709, 0.0, 0.0], [4.018, 10.997, 0.0], [0.0, 0.0, 32.0]], "added": ["Br 12.40 4.58 16.02", "Br 9.78 2.75 16.02", "Br 5.94 8.25 16.02", "Br 8.56 10.08 16.02", "Br 3.32 6.41 16.02", "Br 7.16 0.92 16.02", "Br 2.62 1.83 15.52", "Br 5.24 3.67 15.52", "Br 7.86 5.50 15.52", "Br 10.48 7.33 15.52", "Br 13.10 9.16 15.52", "Br 11.71 0.00 15.52"], "others": ["Sn 5.94 8.25 13.49", "Sn 8.56 10.08 13.49", "Sn 7.16 0.92 13.49", "Sn 3.32 6.42 13.49", "Sn 9.78 2.75 13.49", "Sn 12.40 4.58 13.49", "Sn 1.31 0.92 13.48", "Sn 9.17 6.42 13.48", "Sn 14.41 10.08 13.48", "Sn 3.93 2.75 13.48", "Sn 6.55 4.58 13.48", "Sn 11.79 8.25 13.48", "O 5.39 6.25 13.39", "O 6.49 10.25 13.39", "O 8.01 8.08 13.39", "O 2.77 4.41 13.39", "O 3.87 8.42 13.39", "O 5.09 1.09 13.39", "O 10.63 9.91 13.39", "O 12.96 6.58 13.39", "O 7.71 2.92 13.39", "O 9.23 0.75 13.39", "O 11.85 2.58 13.39", "O 10.33 4.75 13.39", "O 11.71 0.00 12.25", "O 5.24 3.67 12.25", "O 13.10 9.16 12.25", "O 2.62 1.83 12.25", "O 7.86 5.50 12.25", "O 10.48 7.33 12.25", "O 5.94 8.25 11.41", "O 8.56 10.08 11.41", "O 7.16 0.92 11.41", "O 9.78 2.75 11.41", "O 3.32 6.42 11.41", "O 12.40 4.58 11.41"]}, "notes_on_the_results": {"doubts": ["It has little or no gap in r²SCAN+rVV10, and the mesh was chosen for a slab with one."]}, "run_times": ["r²SCAN+rVV10 relaxation of the starting surface in our DFT code, with other functionals' single points (144 atoms): 1,096 s on 16 vCPUs (AMD EPYC).", "r²SCAN+rVV10 relaxations of a gas in our DFT code, with other functionals' single points, 5 runs (2 to 5 atoms): 137 to 800 s each on 8 vCPUs (AMD EPYC).", "relaxations with the treatment undone, on the learned potential PET-MAD-S (1.6): 201 s on 16 vCPUs (AMD EPYC).", "HSE06 single points in our DFT code, from r²SCAN+rVV10's states (144 atoms): 2,772 s on 32 vCPUs (AMD EPYC 9755).", "basin hopping on the learned potentials PET-MAD-XS and PET-MAD-S (1.6), 2 runs (150 atoms): 4,696 to 5,442 s each on 16 vCPUs (AMD EPYC, Intel Xeon).", "r²SCAN+rVV10 relaxations of a coverage's candidates in our DFT code, with other functionals' single points (150 atoms): 10,250 s on 16 vCPUs (Intel Xeon).", "relaxations with a learned potential, and not DFT, 3 runs (150 atoms): 1 s each on one shared H100.", "r²SCAN+rVV10 relaxations of the surfaces that products leave behind, in our DFT code, with other functionals' single points (145 atoms): 1,829 s on 16 vCPUs (AMD EPYC).", "HSE06 single points in our DFT code, from r²SCAN+rVV10's states (150 atoms): 96 s on one H100."]}